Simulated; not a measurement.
{"formula": "LaCrO3", "space_group": "Pm-3m", "property": "electronic permittivity and Born charges", "method": {"name": "HSE06 perturbation theory, with the ions held, on the structure from r²SCAN+U (U = 1 eV on Cr), in its magnetic order", "program": "dft", "known_error": "In our tests of HSE06 on 15 magnetic insulators, beside four in which it gave no value or didn't finish, the electronic permittivity was typically 6% from the measured one, and no crystal's mean error was much over 10%, except in two compounds of Eu, whose values were 20 and 51% too high."}, "notes": ["The indices and the reflectance, at normal incidence, hold well below the gap and above the vibrations, and the polarisability is by Clausius and Mossotti's relation.", "Tensors have x along a and y in the plane of a and b, and a Born tensor is that of the atom at its site's listed position, with a row for each direction of the field.", "The structure's stability wasn't tested in HSE06.", "The remaining notes are on the crystal's structure and ground state.", "A real form can lie above another if it is made at high pressure or temperature. DFT can also misrank two forms, as r²SCAN puts rutile above anatase, and hcp Co above bcc.", "In our tests on oxides, the gap in r²SCAN with a U missed measured ones by 0.5 eV on average, and was about as often too wide as too narrow.", "r²SCAN+U can choose the wrong magnetic order, or give one to a crystal that really has none."], "values": {"electronic_permittivity": 5.16, "refractive_index": 2.27, "principal_refractive_indices": [2.271, 2.271, 2.271], "birefringence": 0.0, "reflectance_below_the_gap": 0.151, "electronic_polarisability_Å3_per_formula_unit": 8.07, "electronic_permittivity_tensor": [[5.16, 0, 0], [0, 5.16, 0], [0, 0, 5.16]], "born_charges_e": [{"site": "La", "mean": 4.46}, {"site": "Cr", "mean": 3.46}, {"site": "O", "mean": -2.64, "tensor": [[-3.56, 0, 0], [0, -2.18, 0], [0, 0, -2.18]]}]}, "structure": {"cell": {"a": 3.875}, "sites": [["La", "1a", 0, 0, 0], ["Cr", "1b", 0.5, 0.5, 0.5], ["O", "3c", 0, 0.5, 0.5]], "relaxed_in": "r²SCAN+U (U = 1 eV on Cr)", "starting_structure": "a calculated one from the Materials Project"}, "ground_state": {"method": "r²SCAN+U", "program": "dft", "energy_above_hull_meV_per_atom": 40, "magnetic_order": "antiferromagnetic"}, "notes_on_the_results": {"notes": ["The remaining notes are on the crystal's structure and ground state.", "The crystal lies 40 meV per atom above another structure of this formula, a measured one (COD 2104121) in space group Pnma."]}, "run_times": {"this_property": ["HSE06 single point (10 atoms, 4×4×4 k-mesh, spin-polarised): 19 s on 16 vCPUs (AMD EPYC).", "HSE06 DFPT permittivity and Born charges with their ground state (10 atoms, 4×4×4 k-mesh, further k-points of its own for the field's response, spin-polarised): 2.4 min on 16 vCPUs (AMD EPYC).", "Together these used 43 vCPU-minutes."]}}